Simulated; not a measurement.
{"series": "Core levels of the products of the adsorption of the hydrogen halides on bare monoclinic ZrO₂(-111)", "what_changes": "the halogen", "about": "These values are gathered from the members' own records, and the series may have further members that aren't given here. A pair of members is compared in the methods that have both. The methods disagree on it if two put it in opposite orders, each by more than any stated margin, and it's otherwise too close to tell if one is within that margin. Signs are counted likewise. A percentage is null where the mean size is within the margin. Agreement between methods doesn't show that they're right.", "quantities": [{"quantity": "shift of the named atom's line from the free molecule's, in eV", "methods_and_checks": ["Plane-wave PAW DFT in VASP 6.6.1, as the difference of total energies with and without a core hole, corrected on a surface for the hole's periodic images. Each functional takes the same structure, which r²SCAN+rVV10 in our DFT code relaxed, mostly from a learned potential's proposal. Each element's binding energies are tied to one measured line, so the functionals' agreement on their size shows little, and it's their changes between members that test them. The runs have a frozen core, and on our test molecules r²SCAN's 2p shifts of Al, Si, P and S were on average 6 to 7% larger than all-electron PySCF's, by up to 0.6 eV, and some metals' were off by as large a share or more. A small shift whose initial- and final-state parts nearly cancel can be off by a larger one. A member with unlike atoms of an element gives the sort that its note names. Unless the quantity names an element, that atom can be of another element from one member to the next, as the one that binds comes first. Outside metals each face has its own zero, its vacuum level, so a change of binding energy between faces includes that of their potentials, and spectra wouldn't show it as it stands. Members can differ in their site and coverage, and their own records have the known errors."], "members": [{"member": "HF", "note": "1s of F, bonded to Zr of the surface; counted from free HF's F bonded to H; its sort is unchecked against measurements", "r²SCAN": -5.3, "HSE06": -5.38, "PBEsol": -5.28}, {"member": "HCl", "note": "2p3/2 of Cl, bonded to Zr of the surface; counted from free HCl's Cl bonded to H; its sort is unchecked against measurements", "r²SCAN": -4.15, "HSE06": -4.13, "PBEsol": -4.08}, {"member": "HBr", "note": "3d5/2 of Br, bonded to Zr of the surface; counted from free HBr's Br bonded to H; its sort is unchecked against measurements", "r²SCAN": -3.81, "HSE06": -3.78, "PBEsol": -3.72}, {"member": "HI", "note": "3d5/2 of I, bonded to Zr of the surface; counted from free HI's I bonded to H; its sort is unchecked against measurements", "r²SCAN": -3.56, "HSE06": -3.52, "PBEsol": -3.45}], "agreement": {"margin": 0.1, "all methods": {"on_each_member's_sign": {"agree": 4, "disagree": 0}, "on_each_pair's_order": {"agree": 6, "disagree": 0}}, "HSE06 against r²SCAN": {"on_each_member's_sign": {"agree": 4, "disagree": 0}, "on_each_pair's_order": {"agree": 6, "disagree": 0}, "mean_difference": 0.0025, "mean_absolute_difference_as_percent_of_the_mean_size": 1.0, "mean_absolute_difference_in_changes_between_members_as_percent_of_their_mean_size": 6.7}, "PBEsol against r²SCAN": {"on_each_member's_sign": {"agree": 4, "disagree": 0}, "on_each_pair's_order": {"agree": 6, "disagree": 0}, "mean_difference": 0.0725, "mean_absolute_difference_as_percent_of_the_mean_size": 1.7, "mean_absolute_difference_in_changes_between_members_as_percent_of_their_mean_size": 5.2}}}, {"quantity": "shift from the substrate's own line, of a surface atom that the species has changed, in eV", "methods_and_checks": ["Plane-wave PAW DFT in VASP 6.6.1, as the difference of total energies with and without a core hole, corrected on a surface for the hole's periodic images. Each functional takes the same structure, which r²SCAN+rVV10 in our DFT code relaxed, mostly from a learned potential's proposal. Each element's binding energies are tied to one measured line, so the functionals' agreement on their size shows little, and it's their changes between members that test them. The runs have a frozen core, and on our test molecules r²SCAN's 2p shifts of Al, Si, P and S were on average 6 to 7% larger than all-electron PySCF's, by up to 0.6 eV, and some metals' were off by as large a share or more. A small shift whose initial- and final-state parts nearly cancel can be off by a larger one. A member with unlike atoms of an element gives the sort that its note names. Unless the quantity names an element, that atom can be of another element from one member to the next, as the one that binds comes first. Outside metals each face has its own zero, its vacuum level, so a change of binding energy between faces includes that of their potentials, and spectra wouldn't show it as it stands. Members can differ in their site and coverage, and their own records have the known errors."], "members": [{"member": "HF", "note": "3d5/2 of surface Zr bonded to 6 O, and to F of the species; its sort is unchecked against measurements", "r²SCAN": 0.14, "HSE06": 0.14, "PBEsol": 0.13}, {"member": "HCl", "note": "3d5/2 of surface Zr bonded to 6 O, and to Cl of the species; its sort is unchecked against measurements", "r²SCAN": 0.07, "HSE06": 0.06, "PBEsol": 0.06}, {"member": "HBr", "note": "3d5/2 of surface Zr bonded to 6 O, and to Br of the species; its sort is unchecked against measurements", "r²SCAN": 0.02, "HSE06": 0.02, "PBEsol": 0.01}, {"member": "HI", "note": "3d5/2 of surface Zr bonded to 6 O, and to I of the species; its sort is unchecked against measurements", "r²SCAN": -0.05, "HSE06": -0.06, "PBEsol": -0.05}], "agreement": {"margin": 0.1, "all methods": {"on_each_member's_sign": {"agree": 1, "disagree": 0, "too_close_to_tell": 3}, "on_each_pair's_order": {"agree": 3, "disagree": 0, "too_close_to_tell": 3}}, "HSE06 against r²SCAN": {"on_each_member's_sign": {"agree": 1, "disagree": 0, "too_close_to_tell": 3}, "on_each_pair's_order": {"agree": 3, "disagree": 0, "too_close_to_tell": 3}, "mean_difference": -0.005, "mean_absolute_difference_as_percent_of_the_mean_size": null, "mean_absolute_difference_in_changes_between_members_as_percent_of_their_mean_size": 6.5}, "PBEsol against r²SCAN": {"on_each_member's_sign": {"agree": 1, "disagree": 0, "too_close_to_tell": 3}, "on_each_pair's_order": {"agree": 3, "disagree": 0, "too_close_to_tell": 3}, "mean_difference": -0.0075, "mean_absolute_difference_as_percent_of_the_mean_size": null, "mean_absolute_difference_in_changes_between_members_as_percent_of_their_mean_size": 4.8}}}]}